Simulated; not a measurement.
{"formula": "Ag2Sc2GeO6", "space_group": "C2/m", "property": "band gap under pressure", "method": {"name": "r²SCAN, from cells of slightly less and more volume with the shape and atoms relaxed, at 0 K", "program": "dft", "known_error": "In our tests of r²SCAN on nine mostly stiff crystals without moments, the gap's dE/d ln V was on average 1.0 eV from the measured one and its dE/dP 7 meV per GPa, though a soft crystal's error per GPa can be many times that."}, "notes": ["The remaining notes are on the crystal's structure and ground state.", "r²SCAN puts Cu's and Ag's filled d levels too high, so such a compound's gap is typically 0.8 to 1.5 eV too narrow, and can close."], "structure": {"cell": {"a": 5.334, "b": 9.336, "c": 6.272, "beta": 99.34}, "sites": [["Ag", "4g", 0, 0.1589, 0], ["Sc", "4h", 0, 0.3379, 0.5], ["Ge", "2c", 0, 0, 0.5], ["O", "4i", 0.3304, 0, 0.6522], ["O", "8j", 0.1175, 0.1554, 0.3346]], "relaxed_in": "r²SCAN", "starting_structure": "a calculated one from the Alexandria database"}, "values": {"gap_slope_with_pressure_meV_per_GPa": 30.1, "gap_slope_with_log_volume_eV": -2.76, "least_direct_gap_slope_with_log_volume_eV": -1.84, "hydrostatic_bulk_modulus_GPa": 91.6}, "ground_state": {"method": "r²SCAN", "program": "dft", "energy_above_hull_meV_per_atom": 88, "band_gap_eV": 2.35, "magnetic_order": "none"}, "notes_on_the_results": {"notes": ["With 2% less and more volume (steps of 0.02 in ln V), and the shape and atoms relaxed, the pressure changes by +1.72 and −1.95 GPa, which is a bulk modulus of 91.6 GPa. Each 1% of volume changes a by 0.27%, b by 0.28% and c by 0.72%, and the angles too.", "The r²SCAN gap changes by +52 meV when squeezed and by −58 meV when stretched, so dE/d ln V is −2.76 eV and dE/dP is 30.1 meV per GPa.", "The least direct gap changes by +35 meV when squeezed and by −38 meV when stretched, so its dE/d ln V is −1.84 eV and its dE/dP is 20.0 meV per GPa."]}, "run_times": {"this_property": ["r²SCAN relaxation in a fixed cell, 9 runs (11 atoms, 240 k-points): from 13 s (3 steps) to 36 s (5 steps) on 16 vCPUs (Intel Xeon), summing to 3.3 min.", "r²SCAN single point with band energies, 3 runs (11 atoms, 75 k-points, bands at 67 k-points): 17 to 19 s each on 4 vCPUs (Intel Xeon), summing to 54 s.", "Together these used 57 vCPU-minutes."]}}